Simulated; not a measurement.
{"material": "amorphous Si₆₉N₁₆H₁₅ at 2.211 g/cm³", "nominal_atomic_percent": {"H": 15.0, "N": 16.0, "Si": 69.0}, "how_its_cells_were_made": "Learned potentials (NEPs) cooled 6 melts of about 110 atoms (starting temperature 2600 to 3100 K) at 6.2 to 22 K/ps, at the stated density. Of several coolings of each, the amorphous one of lowest energy was annealed by the learned potential PET-MAD. The amorphous ones were 6 from NEP89. VASP, in r²SCAN+rVV10 without spin, then relaxed each glass's atoms at 0 K. Springs hindered gas molecules from forming while it was hot, and where there is Si they also hinder any O from bonding to C or H. The density is an input. So fast a quench leaves far more dangling bonds than a real film has, and the composition may really crystallise or unmix.", "cell": "Number 1 of 6. One cell's values scatter about the glass's.", "atoms_in_the_cell": {"H": 16, "N": 18, "Si": 76}, "structure": {"method": "A learned potential's quench, last relaxed in r²SCAN+rVV10 by our DFT code.", "cubic_cell_side_angstrom": 12.175, "positions_angstrom": {"H": [[10.67, 9.18, 6.93], [5.71, 10.96, 5.01], [9.7, 2.88, 5.71], [11.19, 6.48, 3.26], [10.17, 2.6, 7.98], [10.0, 4.71, 4.19], [0.57, 1.42, 10.99], [7.09, 3.62, 2.5], [8.46, 9.54, 9.52], [0.72, 6.74, 4.21], [1.13, 2.96, 6.33], [10.89, 7.66, 8.88], [9.87, 6.99, 6.87], [9.29, 2.15, 2.86], [7.46, 2.8, 0.23], [9.98, 7.72, 5.01]], "N": [[3.14, 7.22, 3.38], [9.42, 4.13, 10.47], [0.82, 7.29, 1.46], [11.19, 5.53, 0.18], [5.54, 7.32, 4.99], [11.41, 8.24, 11.36], [5.43, 9.05, 2.9], [8.48, 5.11, 0.87], [10.38, 1.97, 8.76], [12.08, 3.51, 10.68], [9.46, 2.64, 1.98], [3.31, 8.47, 0.96], [3.49, 9.49, 4.88], [6.91, 6.33, 7.25], [10.26, 1.73, 11.57], [9.23, 6.61, 10.55], [3.07, 5.64, 0.96], [9.41, 9.49, 9.87]], "Si": [[0.17, 9.68, 10.85], [5.06, 1.95, 9.47], [0.22, 11.92, 6.78], [10.84, 11.38, 3.6], [6.7, 7.78, 0.18], [2.17, 4.04, 3.74], [8.08, 3.5, 1.39], [4.42, 8.26, 4.06], [9.8, 0.08, 11.8], [8.89, 5.34, 9.33], [3.64, 1.08, 5.68], [12.11, 4.03, 0.22], [8.68, 10.75, 4.52], [4.55, 11.0, 10.56], [4.57, 11.13, 0.67], [0.07, 6.89, 12.1], [11.27, 12.07, 1.44], [5.0, 8.92, 1.18], [6.73, 10.32, 2.89], [10.44, 10.9, 9.96], [2.1, 6.24, 4.43], [2.45, 0.3, 3.85], [2.5, 12.07, 7.32], [7.91, 6.54, 1.77], [0.94, 11.08, 0.37], [3.08, 2.23, 0.6], [0.07, 5.72, 8.05], [5.51, 7.18, 6.75], [1.68, 8.53, 7.34], [4.25, 3.01, 4.44], [1.44, 6.43, 10.24], [7.55, 1.37, 5.0], [1.82, 0.75, 11.38], [11.71, 7.73, 2.62], [3.37, 9.91, 6.58], [8.9, 8.45, 4.28], [12.01, 9.59, 6.41], [1.97, 8.61, 9.63], [9.59, 5.37, 11.73], [5.43, 3.62, 7.81], [0.45, 3.03, 4.99], [3.07, 4.73, 9.8], [4.32, 8.82, 9.77], [9.51, 8.31, 1.98], [10.49, 2.79, 10.28], [5.75, 0.09, 5.79], [2.69, 10.06, 1.5], [10.57, 4.07, 5.41], [5.56, 6.94, 10.51], [2.57, 7.15, 1.72], [7.9, 9.7, 0.84], [0.21, 0.72, 4.61], [6.67, 11.29, 7.76], [2.31, 10.19, 3.78], [2.05, 4.2, 1.34], [7.14, 6.85, 4.22], [7.57, 11.91, 12.15], [7.69, 5.35, 5.97], [1.99, 6.27, 6.76], [9.92, 5.52, 7.16], [6.63, 5.49, 8.78], [6.38, 3.37, 5.67], [0.87, 4.1, 9.42], [10.82, 2.18, 1.01], [0.06, 9.53, 4.07], [6.08, 0.19, 1.91], [4.52, 3.29, 11.31], [4.18, 5.5, 11.8], [5.31, 9.3, 7.72], [3.2, 0.41, 9.5], [8.6, 12.04, 6.58], [10.5, 0.3, 8.11], [3.94, 5.48, 7.73], [6.45, 0.02, 9.99], [4.19, 1.5, 2.56], [10.18, 7.98, 10.14]]}}, "density": {"method": "It's an input.", "g_per_cm3": 2.21}, "pressure": {"method": "The static pressure at that density, in r²SCAN+rVV10 by our DFT code.", "known_error": "It was within 1.5 GPa of VASP's in 19 films. It depends on the quench, and isn't a prediction of a deposited film's stress.", "gpa": -0.6}, "thermal_conductivity": {"method": "Calculated by the harmonic theory of Allen and Feldman, in r²SCAN+rVV10 without spin, by our plane-wave PAW DFT code. That relaxed the cell's atoms again at its volume, to 0.003 eV/Å, and found its force constants by perturbation theory, at 500 eV and the k-point (¼, ¼, ¼). They were interpolated to 4×4×4 wavevectors, with the long-ranged forces of the Born charges. A mode's diffusivity sums its couplings to the others by the heat flux, and we gave that sum's delta function a Gaussian's standard deviation of 1.2 meV, which is four spacings of the lower half of the modes. The modes have Bose–Einstein statistics, and the structure is frozen at every temperature. Anharmonicity, the long free paths of sound waves, any electrons' heat and a film's interfaces are left out.", "known_error": "It failed its check, and can read far too low. For 17 films of silicon nitride, silicon and carbon at room temperature, it gave a median 0.7 of the measured value, and 0.4 to 1.0 for eight in ten. It told them apart no better than one constant does. Hydrogenated silicon came out at a third of the measured value, and a bulk diamond-like carbon at under a tenth. Three carbon films read 0.8 to 1.5 at room temperature, and 0.4 to 0.9 at 100 K.", "cautions": ["Some of these results are doubtful; see the notes after them."], "at_300_k_w_per_m_k": 0.631, "along_x_y_and_z_at_300_k_w_per_m_k": [0.581, 0.666, 0.646], "by_temperature_w_per_m_k": {"100 K": 0.364, "150 K": 0.486, "200 K": 0.558, "250 K": 0.602, "300 K": 0.631, "400 K": 0.663, "500 K": 0.68, "600 K": 0.69}, "notes_on_the_results": {"cautions": ["In this cell, halving or doubling the Gaussian changes the value at 100 K by 13%."]}}, "dielectric_response": {"method": "Perturbation theory in r²SCAN+rVV10 by our DFT code, on a shifted 2×2×2 mesh, with the ions' part from the harmonic modes at Γ. One soft mode can dominate that part in a cell.", "known_error": "These weren't checked against measurements, and defect levels in a quenched cell's gap can inflate them. In 16 cells the electronic constant was a median 7% above that of a method in VASP, and the static one 11%.", "electronic_dielectric_constant": 11.2, "static_dielectric_constant": 13.9, "mean_born_charges_e": {"H": -0.4, "N": -3.08, "Si": 0.81}}, "run_times": ["r²SCAN+rVV10 relaxation, perturbation theory with a field and Allen–Feldman sums in our DFT code (110 atoms): 1,696 s on 16 vCPUs (AMD EPYC)."]}